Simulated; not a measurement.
{"formula": "CaNiPdSi2", "space_group": "I-4m2", "property": "electric field gradients and quadrupole couplings", "method": {"name": "r²SCAN", "program": "our DFT code", "known_error": "In our tests on 74 crystals, 83 quadrupole couplings of various elements lay typically 10% from the measured ones, and within 25% four times in five, though small ones can be far off."}, "notes": ["The gradients are for atoms at rest. Vzz is the tensor's principal value of largest size. A coupling is the size of eQVzz/h, for the isotope's tabulated quadrupole moment Q (Stone, IAEA, INDC(NDS)-0833, 2021).", "The gradient at Pd is what is left of large parts that cancel. In our repeats of gradients over 0.3 × 10²¹ V/m² that passed our other checks, our DFT code's and VASP's sizes differed by over a quarter at 3 of 36 sites of Pd and 12 of 55 of Pt.", "The gradient at Ni is less sure than the known error says. In our repeats of gradients over 0.3 × 10²¹ V/m² that passed our other checks, our DFT code's and VASP's sizes differed by over a quarter at 17 of 48 sites of Ni and 12 of 44 of Ir, against 4% of all others."], "caution": "Some of these results are doubtful; see the notes after them.", "values": {"sites": {"Ca": {"Vzz_1e21_V_per_m2": -0.43, "asymmetry": 0.0, "Vzz_axis": "along c", "isotope": "43Ca", "quadrupole_coupling_size_MHz": 0.424, "highest_NQR_line_MHz": 0.091}, "Ni": {"Vzz_1e21_V_per_m2": -0.61, "asymmetry": 0.0, "isotope": "61Ni", "quadrupole_coupling_size_MHz": 2.39, "highest_NQR_line_MHz": 1.2}, "Pd": {"Vzz_1e21_V_per_m2": 1.34, "asymmetry": 0.0, "isotope": "105Pd", "quadrupole_coupling_size_MHz": 21.5, "highest_NQR_line_MHz": 6.44}, "Si": {"Vzz_1e21_V_per_m2": 1.31, "asymmetry": 0.29}}}, "structure": {"cell": {"a": 4.072, "c": 9.826}, "sites": [["Ca", "2a", 0, 0, 0], ["Ni", "2c", 0, 0.5, 0.25], ["Pd", "2d", 0, 0.5, 0.75], ["Si", "4e", 0, 0, 0.3757]], "relaxed_in": "r²SCAN", "starting_structure": "a calculated one from the Open Quantum Materials Database"}, "ground_state": {"method": "r²SCAN", "program": "our DFT code", "energy_above_hull_meV_per_atom": 30, "magnetic_order": "none"}, "notes_on_the_results": {"notes": ["At Ni, Pd and Si, a coarser mesh of k-points may change the gradient by up to a quarter, or by 0.04 × 10²¹ V/m² where it is small."]}, "run_times": {"this_property": ["Our DFT code, r²SCAN single point with electric field gradients, 2 runs (5 atoms): 24 s (2,304 k-points) and 34 s (4,800 k-points) on 4 vCPUs (AMD EPYC)."]}}